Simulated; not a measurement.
{"formula": "Nb2PtZn", "space_group": "Pmmm", "property": "Bader charges", "method": {"name": "r²SCAN, with Bader's analysis of the density", "program": "our DFT code", "known_error": "In our tests on over 100 crystals, our DFT code's and VASP's mean charges of an element differed by 0.01 e in the median, and by about 0.3 e at most, in perchlorates, where our DFT code's match a calculation with all the electrons."}, "notes": ["A Bader charge is not an oxidation state: in a salt it's usually smaller, and in an alloy it also counts how the atoms share the space.", "Our own script averages the atoms' charges, and gives any maximum of the density on a bond between two like atoms of a non-metal or metalloid to those atoms.", "Electrons between the atoms, as in an electride, count as an atom's unless the density has a maximum there.", "The values leave out spin–orbit coupling."], "structure": {"cell": {"a": 2.796, "b": 4.099, "c": 5.594}, "sites": [["Nb", "2q", 0, 0, 0.2521], ["Pt", "1f", 0.5, 0.5, 0], ["Zn", "1h", 0.5, 0.5, 0.5]], "relaxed_in": "r²SCAN", "starting_structure": "a calculated one from the Alexandria database"}, "values": {"mean_charges_e": {"Nb": 0.84, "Pt": -1.37, "Zn": -0.32}, "mean_basin_volumes_Å3": {"Nb": 14.7, "Pt": 20.5, "Zn": 14.3}}, "ground_state": {"method": "r²SCAN", "program": "our DFT code", "energy_above_hull_meV_per_atom": 77, "magnetic_order": "none"}, "run_times": {"this_property": ["Our DFT code, r²SCAN single point with Bader charges (4 atoms, 3,240 k-points): 26 s on 4 vCPUs (AMD EPYC)."]}}